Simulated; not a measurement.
{"formula": "LaRhCuSn2", "space_group": "P2_1/m", "property": "Mössbauer parameters", "of": {"nucleus": "119Sn"}, "method": {"name": "r²SCAN", "program": "dft", "known_error": "In our tests its isomer shifts missed 27 measured ones by 0.12 mm/s on average, and its splittings were typically a quarter off, and too large for tin(II)."}, "notes": ["The parameters are for atoms at rest. Velocities are for the γ ray of 23.87 keV. The splitting has the sign of eQVzz, for the excited level's tabulated quadrupole moment Q of −132 mb (Stone, IAEA, INDC(NDS)-0833, 2021). A site's number counts its element's sites in the structure's order.", "The isomer shift is against CaSnO₃ or SnO₂, from the density at the nucleus by a straight line that is fitted to the measured shifts of 27 sites. How well it ranks similar crystals hasn't been tested.", "Spin–orbit coupling is left out, which can move the gradients at and beside Sn. In our tests it moved some heavy elements' by next to nothing, and Bi's in Bi₂Se₃ by over half."], "structure": {"cell": {"a": 4.553, "b": 4.525, "c": 10.575, "beta": 91.04}, "sites": [["La", "2e", 0.2395, 0.25, 0.2434], ["Rh", "2e", 0.256, 0.25, 0.6283], ["Cu", "2e", 0.7909, 0.25, 1], ["Sn", "2e", 0.2789, 0.25, 0.8739], ["Sn", "2e", 0.7508, 0.25, 0.5006]], "relaxed_in": "r²SCAN", "starting_structure": "a calculated one from the Open Quantum Materials Database"}, "values": {"sites": {"Sn1": {"isomer_shift_mm_per_s": 1.75, "quadrupole_splitting_mm_per_s": 0.18, "Vzz_1e21_V_per_m2": -2.11, "asymmetry": 0.59, "Vzz_axis": "towards a neighbouring Cu"}, "Sn2": {"isomer_shift_mm_per_s": 1.65, "quadrupole_splitting_mm_per_s": 0.66, "Vzz_1e21_V_per_m2": -7.89, "asymmetry": 0.09, "Vzz_axis": "along c"}}, "mean_isomer_shift_mm_per_s": 1.7}, "ground_state": {"method": "r²SCAN", "program": "dft", "energy_above_hull_meV_per_atom": 9, "magnetic_order": "none"}, "notes_on_the_results": {"notes": ["At Sn1, a coarser mesh of k-points changes the quadrupole splitting by 0.01 mm/s.", "By Löwdin's projections, Sn1's valence shell holds 1.44 s and 3.18 p electrons, of which the p orbital along the axis of Vzz holds 1.07 electrons, and the two across it 1.06 each on average; Sn2's valence shell holds 1.32 s and 2.70 p electrons, of which the p orbital along the axis of Vzz holds 1.00 electrons, and the two across it 0.85 each on average. These counts move charge from anions to cations, so they compare only between sites with like neighbours, and to about 0.03 electron. In our tests an imbalance of under 0.2 electron followed the gradient poorly. In a few test crystals an s electron was worth about +3.6 mm/s of shift, and a p electron −0.4."]}, "run_times": {"this_property": ["r²SCAN single point with electric field gradients, 2 runs (10 atoms): 25 s (864 k-points) and 49 s (1,848 k-points) on 16 vCPUs (AMD EPYC).", "r²SCAN single point (10 atoms, 432 k-points): 20 s on 16 vCPUs (AMD EPYC).", "Together these used 25 vCPU-minutes."]}}